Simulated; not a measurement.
{"subject": "A step of wet etching: the Ge–H bond of GeH₃–H, attacked in water by NH₂O⁻, with 3 further water molecules", "context": "The molecule can be a dissolved product of etching. The etchant is met in alkalis with hydroxylamine. Clusters and etchants are crossed systematically, so this needn't be a workable etch, and one step's rate isn't a film's etch rate.", "cluster_smiles": "[GeH3:1][H:2]", "etchant_smiles": "[O-:3]N", "numbered_atoms": "1 is the centre, 2 leaves it, and 3 or an atom like it attacks. Protons on N, O, S and halogens are free to move, so the names are of the starting forms.", "total_charge": -1, "method": {"search": "A learned potential (OrbMol-v2), with a correction for the solvent that we fitted to DFT, searched at random for the complexes, intermediates and saddles, with protons passing directly or by way of the other molecules. It kept only paths on which the named etchant breaks the named bond, though a water may bind the centre too, and which leave the cluster's other bonds whole. So an attack by another of the molecules, on another bond or on a capping group may be faster. Most of that search ran on a quicker network that we taught to copy the potential, which then refined the lowest. All structures are closed shells, so no path by way of radicals, or of the solid's own electrons and holes, was searched.", "structures_and_vibrations": "B3LYP-D4 in PySCF, in a C-PCM continuum of water with SMD's radii (but at least 2 Å for metals), then converged the lowest candidates, followed each saddle downhill to both its ends by relaxations in short steps, and gave the vibrations, by differences of its forces. Its basis is def2-SVP on H to F, and def2-TZVP on heavier atoms without the main groups' f functions, with diffuse functions on N, chalcogens and halogens. Every structure, vibration and energy here is from DFT or beyond. ", "energies": "Final energies are single points by PySCF, in the def2-TZVPD basis with density fitting, in SMD's continuum of water at 25 °C, with SMD18's radii for Br and I and at least 2 Å for each metal. Elements past Kr have def2's scalar-relativistic core potentials, and there is no other relativity, no spin–orbit coupling and no counterpoise correction. The second continuum is C-PCM, with 1.2 times the van der Waals radii (1.32 Å for H, and at least 2.4 Å for metals) and no surface tensions. The values in a vacuum are on the same structures. There most ions with two or more negative charges don't bind their last electrons, which only the basis holds in. CCSD(T) is a composite estimate of its basis limit in a vacuum, with ωB97M-V's solvation energy added: Hartree–Fock in quadruple zeta, MP2's correlation extrapolated from triple and quadruple zeta (both by PySCF), and Psi4's DLPNO-CCSD(T) less its local MP2 in triple zeta, with its normal cut-offs, but for a tight one on pairs and looser ones on triples. The bases are jun-cc-pV(n+d)Z for H, B to F and Al to Cl, cc-pwCVnZ for the d block, and aug-cc-pwCVnZ less its highest diffuse shell for the heavier p block, with core potentials from Cu on. The d block's outer cores and the heavier p block's d shells are correlated, and other cores are frozen. On 14 small reactions of ours, the local approximation was 0.014 eV (0.6% of their mean size) from canonical CCSD(T) on average, and at most 0.04 eV (3%), and bound every complex a little too weakly.", "charges_and_bond_orders": "Charges, Wiberg's bond orders (both in intrinsic atomic orbitals) and frontier levels are ωB97M-V's in SMD. Atoms are numbered by their lines in that point's own structure, and angles are in degrees.", "free_energies": "A free energy adds to each method's energy the zero-point and thermal terms of a rigid rotor and harmonic oscillator, with Grimme's free-rotor entropy for soft modes, at 1 mol/L. Each state is the lowest arrangement that was found for it, with no symmetry number or entropy of conformers, so values are for one bond. Changes of conformer and of hydrogen bonds, the moves of protons away from an intermediate's centre or within the reactants' and products' complexes, and a metal's uptake of water are all taken to be fast.", "barriers_and_rates": "The barrier is the largest rise in free energy along the path, from the separate reactants, their complex, or any intermediate that is reached before that rise's top. B3LYP-D4, with estimated thermal terms, judges which minima off the path are so reached. But where such a minimum seemed deep enough to raise the barrier, and its way in lay within about 30 kJ/mol of that top, ωB97M-V at 25 °C settles it for all methods. Every method's barrier is along the path that is lowest by ωB97M-V, which needn't be its own lowest. Rates are Eyring's, with no tunnelling or recrossing. The continuum is that of pure water at 25 °C at every temperature, which is a rough stand-in for a hot or concentrated bath, and its own entropy is counted in the energy. Bringing molecules together costs a gas's entropy here, so a barrier from the separate reactants probably grows too fast with temperature, by roughly 15 kJ/mol in 100 K, and these rates give no reliable activation energy."}, "known_errors": "These calculations missed their check against measurements, in every method. On 31 measured rates of molecules in water, ωB97M-V's barriers are 13 kJ/mol (17%) off on average, which is over a hundredfold in rate. It orders 49 of 53 clearly different pairs of molecules' rates rightly, but its differences are about as far off as the measured ones are large. Against 19 etch rates of Si, Ge and their compounds, each taken as one site's barrier, it's 27 kJ/mol (30%) off, and orders only 16 of 21 clear pairs rightly, so it doesn't predict selectivities. Its 22 activation energies are 30 kJ/mol (51%) too low on average. No molecule tested an oxidation, fluoride's attack on Si, or any bond of Si or Ge but Si–O, and nothing tested HfO₂, ZrO₂, a low-k film or any III–V compound but AlN. For bonds of Ge, ωB97M-V rightly makes SiGe slower than Si in TMAH, but with a barrier 40 kJ/mol (46%) too high. That of Ge in H₂O₂ is 57 (83%) too high, which wrongly makes it slower than Si there, though it really etches far faster. In our own tests, three new searches in place of the one, with an earlier and less thorough way of following them up, moved 102 barriers by 4 kJ/mol (6%) on average, 13 of them by over 10, and by at most 26. Converging and vibrating the structures again in a triple-zeta basis on every atom moved 21 smaller cases' barriers by 1.2 kJ/mol (1.4%) on average, and by at most 4. The forces leave out the grid's response. Adding it, on a finer grid, moved 34 structures' free energies by 0.3 kJ/mol on average (0.4% of a typical barrier), and by at most 3.", "separate_reactants": {"about": "The zero of every level is the cluster alone at 1 mol/L, and the etchant together with its waters at 1 mol/L, each in the continuum. The etchant's waters are arranged as in a further search, for forms with fewer hydrogen bonds, whose softer vibrations lower the free energy. ", "cluster": {"centre": "Ge1", "centre's_charge": 0.4, "centre's_neighbours": [{"atoms": "Ge1–H2", "group": "H, which leaves", "length_ang": 1.539, "bond_order": 0.97, "charge": -0.1}, {"atoms": "Ge1–H3", "group": "H", "length_ang": 1.539, "bond_order": 0.97, "charge": -0.1, "angle_from_the_leaving_atom": 110}, {"atoms": "Ge1–H4", "group": "H", "length_ang": 1.539, "bond_order": 0.97, "charge": -0.1, "angle_from_the_leaving_atom": 109}, {"atoms": "Ge1–H5", "group": "H", "length_ang": 1.539, "bond_order": 0.97, "charge": -0.1, "angle_from_the_leaving_atom": 109}], "highest_filled_eV": -11.562, "lowest_empty_eV": 1.465}, "etchant_with_its_waters": {"molecules": "H₂NO⁻ + 3 H₂O", "highest_filled_eV": -8.154, "imaginary_modes_counted_as_real_per_cm": ["20i"]}}, "mechanism": "direct: no adduct of the new group was found to lie on the path", "lowest_path_found": [{"point": "the reactants' complex", "molecules": "H₂NO⁻ + GeH₄ + 3 H₂O", "free_energy_at_25_C_kJ_per_mol": {"ωB97M-V": 31.0, "PBE0-D3(BJ)": 28.6, "r²SCAN-D4": 29.2, "LC-ωPBE-D3(BJ)": 31.2, "CCSD(T)": 33.3, "ωB97M-V in C-PCM": 40.7}, "energy_without_thermal_terms_by_ωB97M-V_kJ_per_mol": -19.3, "centre": "Ge1", "centre's_charge": 0.38, "centre's_neighbours": [{"atoms": "Ge1–H2", "group": "H, which leaves", "length_ang": 1.538, "bond_order": 0.97, "charge": -0.1}, {"atoms": "Ge1–H8", "group": "H", "length_ang": 1.538, "bond_order": 0.97, "charge": -0.1, "angle_from_the_leaving_atom": 110}, {"atoms": "Ge1–H9", "group": "H", "length_ang": 1.538, "bond_order": 0.97, "charge": -0.1, "angle_from_the_leaving_atom": 110}, {"atoms": "Ge1–H10", "group": "H", "length_ang": 1.54, "bond_order": 0.97, "charge": -0.09, "angle_from_the_leaving_atom": 109}], "imaginary_modes_counted_as_real_per_cm": ["16i"]}, {"point": "held point 1", "what": "No lower saddle was found for this part, in which Ge1–O3 forms and Ge1–H2 breaks. In its place this is the structure relaxed with Ge1–H2 held apart, from which DFT falls to the bonded side when it's let go.", "force_left_on_that_bond_eV_per_ang": 0.08, "free_energy_at_25_C_kJ_per_mol": {"ωB97M-V": 124.3, "PBE0-D3(BJ)": 129.6, "r²SCAN-D4": 129.0, "LC-ωPBE-D3(BJ)": 131.6, "CCSD(T)": 135.6, "ωB97M-V in C-PCM": 120.5}, "energy_without_thermal_terms_by_ωB97M-V_kJ_per_mol": 77.2, "centre": "Ge1", "centre's_charge": 0.76, "centre's_neighbours": [{"atoms": "Ge1–H2", "group": "H, which leaves", "length_ang": 3.107, "bond_order": 0.1, "charge": -0.73}, {"atoms": "Ge1–O3", "group": "O(N)", "length_ang": 1.866, "bond_order": 0.62, "charge": -0.6, "hydrogen_bonds_accepted": 1, "angle_from_the_leaving_atom": 168}, {"atoms": "Ge1–H8", "group": "H", "length_ang": 1.53, "bond_order": 0.94, "charge": -0.1, "angle_from_the_leaving_atom": 70}, {"atoms": "Ge1–H9", "group": "H", "length_ang": 1.53, "bond_order": 0.94, "charge": -0.1, "angle_from_the_leaving_atom": 70}, {"atoms": "Ge1–H10", "group": "H", "length_ang": 1.532, "bond_order": 0.95, "charge": -0.08, "angle_from_the_leaving_atom": 90}]}, {"point": "intermediate 1", "what": "an intermediate with the bond broken and a new group on the centre", "molecules": "GeH₅NO + H⁻ + 3 H₂O", "free_energy_at_25_C_kJ_per_mol": {"ωB97M-V": 121.2, "PBE0-D3(BJ)": 120.7, "r²SCAN-D4": 119.4, "LC-ωPBE-D3(BJ)": 129.3, "CCSD(T)": 130.2, "ωB97M-V in C-PCM": 130.4}, "energy_without_thermal_terms_by_ωB97M-V_kJ_per_mol": 61.1, "centre": "Ge1", "centre's_charge": 0.81, "centre's_neighbours": [{"atoms": "Ge1–H2", "group": "H, which leaves", "length_ang": 5.578, "bond_order": 0, "charge": -0.63}, {"atoms": "Ge1–O3", "group": "O(N)", "length_ang": 1.858, "bond_order": 0.68, "charge": -0.56, "hydrogen_bonds_accepted": 2, "angle_from_the_leaving_atom": 21}, {"atoms": "Ge1–H8", "group": "H", "length_ang": 1.535, "bond_order": 0.94, "charge": -0.1, "angle_from_the_leaving_atom": 115}, {"atoms": "Ge1–H9", "group": "H", "length_ang": 1.53, "bond_order": 0.96, "charge": -0.08, "angle_from_the_leaving_atom": 81}, {"atoms": "Ge1–H10", "group": "H", "length_ang": 1.535, "bond_order": 0.94, "charge": -0.1, "angle_from_the_leaving_atom": 116}]}, {"point": "saddle 1", "what": "Between the two ends of its descents, H18 moves from O7 to H2.", "unstable_mode_per_cm": "1290i", "that_mode_mostly_changes": ["H2–H18", "O7–H18"], "free_energy_at_25_C_kJ_per_mol": {"ωB97M-V": 125.0, "PBE0-D3(BJ)": 123.9, "r²SCAN-D4": 116.2, "LC-ωPBE-D3(BJ)": 133.1, "CCSD(T)": 136.2, "ωB97M-V in C-PCM": 127.9}, "energy_without_thermal_terms_by_ωB97M-V_kJ_per_mol": 85.3, "centre": "Ge1", "centre's_charge": 0.83, "centre's_neighbours": [{"atoms": "Ge1–H2", "group": "H₂, which leaves", "length_ang": 5.747, "bond_order": 0, "charge": -0.46}, {"atoms": "Ge1–O3", "group": "O(N)", "length_ang": 1.845, "bond_order": 0.67, "charge": -0.57, "hydrogen_bonds_accepted": 2, "angle_from_the_leaving_atom": 13}, {"atoms": "Ge1–H8", "group": "H", "length_ang": 1.535, "bond_order": 0.94, "charge": -0.1, "angle_from_the_leaving_atom": 96}, {"atoms": "Ge1–H9", "group": "H", "length_ang": 1.533, "bond_order": 0.95, "charge": -0.09, "angle_from_the_leaving_atom": 101}, {"atoms": "Ge1–H10", "group": "H", "length_ang": 1.535, "bond_order": 0.94, "charge": -0.1, "angle_from_the_leaving_atom": 118}], "other_changing_bonds": [{"atoms": "H2–H18", "length_ang": 1.036, "bond_order": 0.52}, {"atoms": "O7–H18", "length_ang": 1.228, "bond_order": 0.41}]}, {"point": "the products' complex", "molecules": "GeH₆NO₂⁻ + H₂ + 2 H₂O", "free_energy_at_25_C_kJ_per_mol": {"ωB97M-V": 23.1, "PBE0-D3(BJ)": 31.9, "r²SCAN-D4": 21.9, "LC-ωPBE-D3(BJ)": 32.3, "CCSD(T)": 33.8, "ωB97M-V in C-PCM": 22.9}, "energy_without_thermal_terms_by_ωB97M-V_kJ_per_mol": -14.4, "centre": "Ge1", "centre's_charge": 0.8, "centre's_neighbours": [{"atoms": "Ge1–H2", "group": "H₂, which leaves", "length_ang": 3.774, "bond_order": 0, "charge": -0.0}, {"atoms": "Ge1–O3", "group": "O(N)", "length_ang": 2.087, "bond_order": 0.39, "charge": -0.64, "hydrogen_bonds_accepted": 1}, {"atoms": "Ge1–O7", "group": "OH", "length_ang": 1.963, "bond_order": 0.52, "charge": -1.0, "hydrogen_bonds_accepted": 0}, {"atoms": "Ge1–H8", "group": "H", "length_ang": 1.548, "bond_order": 0.9, "charge": -0.16}, {"atoms": "Ge1–H9", "group": "H", "length_ang": 1.545, "bond_order": 0.9, "charge": -0.15}, {"atoms": "Ge1–H10", "group": "H", "length_ang": 1.544, "bond_order": 0.92, "charge": -0.15}]}], "barrier": {"at_25_C_kJ_per_mol": {"ωB97M-V": 125.0, "PBE0-D3(BJ)": 129.6, "r²SCAN-D4": 129.0, "LC-ωPBE-D3(BJ)": 133.1, "CCSD(T)": 136.2, "ωB97M-V in C-PCM": 130.4}, "range_over_the_methods_kJ_per_mol": 11.2, "that_range_as_percent_of_ωB97M-V's_barrier": 9, "by_ωB97M-V_it_runs": "from the separate reactants to saddle 1", "its_parts_by_ωB97M-V_kJ_per_mol": {"energy_in_a_vacuum": 103.4, "the_continuum": -18.1, "zero_point_energy": -4.3, "thermal_enthalpy": -1.7, "minus_T_times_entropy": 45.7}, "the_same_rise_by_the_structures'_B3LYP-D4_kJ_per_mol": 133.2}, "rates": [{"celsius": 25, "barrier_by_ωB97M-V_kJ_per_mol": 125.0, "log10_of_the_rate_per_second_with_1_mol_per_L_of_etchant": {"ωB97M-V": -9.1, "PBE0-D3(BJ)": -9.9, "r²SCAN-D4": -9.8, "LC-ωPBE-D3(BJ)": -10.5, "CCSD(T)": -11.1, "ωB97M-V in C-PCM": -10.0}, "log10_of_the_dilute_rate_constant_from_the_separate_reactants_by_ωB97M-V_L_per_mol_s": -9.1}, {"celsius": 80, "barrier_by_ωB97M-V_kJ_per_mol": 133.4, "log10_of_the_rate_per_second_with_1_mol_per_L_of_etchant": {"ωB97M-V": -6.9, "PBE0-D3(BJ)": -7.5, "r²SCAN-D4": -7.4, "LC-ωPBE-D3(BJ)": -8.1, "CCSD(T)": -8.5, "ωB97M-V in C-PCM": -7.8}}], "another_path": {"mechanism": "direct: no adduct of the new group was found to lie on the path", "points": ["the reactants' complex", {"point": "saddle 2", "what": "Between the two ends of its descents, Ge1–O3 forms, Ge1–H2 breaks and H15 moves from O6 to H2.", "unstable_mode_per_cm": "930i", "that_mode_mostly_changes": ["O6–H15", "H2–H15"], "free_energy_at_25_C_kJ_per_mol": {"ωB97M-V": 137.0, "PBE0-D3(BJ)": 134.3, "r²SCAN-D4": 126.2, "LC-ωPBE-D3(BJ)": 142.8, "CCSD(T)": 149.8, "ωB97M-V in C-PCM": 137.5}, "energy_without_thermal_terms_by_ωB97M-V_kJ_per_mol": 87.7, "centre": "Ge1", "centre's_charge": 0.71, "centre's_neighbours": [{"atoms": "Ge1–H2", "group": "H₂, which leaves", "length_ang": 2.193, "bond_order": 0.19, "charge": -0.29}, {"atoms": "Ge1–O3", "group": "O(N)", "length_ang": 1.918, "bond_order": 0.54, "charge": -0.62, "hydrogen_bonds_accepted": 1, "angle_from_the_leaving_atom": 174}, {"atoms": "Ge1–H8", "group": "H", "length_ang": 1.529, "bond_order": 0.94, "charge": -0.1, "angle_from_the_leaving_atom": 80}, {"atoms": "Ge1–H9", "group": "H", "length_ang": 1.534, "bond_order": 0.94, "charge": -0.09, "angle_from_the_leaving_atom": 87}, {"atoms": "Ge1–H10", "group": "H", "length_ang": 1.529, "bond_order": 0.94, "charge": -0.11, "angle_from_the_leaving_atom": 79}], "other_changing_bonds": [{"atoms": "H2–H15", "length_ang": 0.951, "bond_order": 0.56}, {"atoms": "O6–H15", "length_ang": 1.341, "bond_order": 0.33}]}, "the products' complex"], "barrier_at_25_C_kJ_per_mol": {"ωB97M-V": 137.0, "PBE0-D3(BJ)": 134.3, "r²SCAN-D4": 126.2, "LC-ωPBE-D3(BJ)": 142.8, "CCSD(T)": 149.8, "ωB97M-V in C-PCM": 137.5}}, "net_reaction": {"about": "That bond's reaction with the neutral reagent, between separate molecules in the continuum with no explicit water, each at 1 mol/L but for water, which is pure. Against eight measured equilibria, ωB97M-V's net reactions are 28 kJ/mol (109%) too favourable for the four in which HF replaces a borate's OH, and 6 (47%) off on average for the rest.", "smiles": "NO + [GeH4] >> N[O][GeH3] + [H][H]", "free_energy_at_25_C_kJ_per_mol": {"ωB97M-V": 9.2, "PBE0-D3(BJ)": 15.7, "r²SCAN-D4": 4.6, "LC-ωPBE-D3(BJ)": 14.1, "CCSD(T)": 10.2, "ωB97M-V in C-PCM": 8.1}, "energy_without_thermal_terms_by_ωB97M-V_kJ_per_mol": 12.0}, "other_saddles_or_held_points": {"about": "These are the structures' own B3LYP-D4 energies, with no thermal terms, above the reactants' complex. None is on the paths above.", "list": [{"between": ["the products' complex", "an adduct"], "is_a_saddle": true, "energy_kJ_per_mol": 102.3, "changing_bonds_ang": ["Ge–H 2.13", "H–H 0.96", "O–H 1.32"]}, {"between": ["intermediate 1", "an adduct"], "is_a_saddle": false, "energy_kJ_per_mol": 107.6, "changing_bonds_ang": ["Ge–H 3.11"]}]}, "starts_in_the_search": 9855, "series": ["Ge–H, with H or SiH₃ on the centre, in which what changes is the number of SiH₃ groups on the centre", "Ge–H, with H or GeH₃ on the centre, in which what changes is the number of GeH₃ groups on the centre", "GeH₃–H with each etchant"], "structures_ang": {"the separate cluster": ["Ge 0.000 0.000 -0.001", "H 1.130 0.026 -1.045", "H -1.244 -0.674 -0.605", "H -0.348 1.440 0.415", "H 0.462 -0.792 1.236"], "the reactants' complex": ["Ge -1.606 1.155 -1.313", "H -0.313 0.825 -2.077", "O 0.446 -0.903 1.148", "N 1.146 0.325 1.365", "O -1.923 -0.775 2.131", "O 2.966 0.219 -0.667", "O 0.972 -1.836 -1.182", "H -2.361 -0.146 -0.988", "H -1.260 1.891 -0.008", "H -2.498 2.057 -2.185", "H 0.462 1.090 1.304", "H 1.464 0.331 2.341", "H -0.979 -0.824 1.726", "H -2.471 -0.403 1.425", "H 2.367 0.368 0.131", "H 2.500 -0.516 -1.112", "H 0.741 -1.446 -0.253", "H 0.348 -1.412 -1.788"], "held point 1": ["Ge 0.664 0.331 0.957", "H -0.392 3.213 1.444", "O 0.964 -1.441 0.459", "N -0.097 -1.886 -0.406", "O -2.385 -0.199 -1.035", "O 3.418 -2.042 -0.579", "O -2.287 2.387 0.102", "H -0.666 0.288 1.712", "H 0.622 1.096 -0.368", "H 1.886 0.633 1.830", "H -0.433 -2.760 0.011", "H 0.360 -2.153 -1.284", "H -2.259 0.682 -0.615", "H -1.590 -0.730 -0.793", "H 3.556 -1.408 -1.299", "H 2.536 -1.801 -0.203", "H -1.488 2.725 0.651", "H -2.409 3.063 -0.582"], "intermediate 1": ["Ge 2.315 -0.901 1.032", "H -1.922 0.548 -2.294", "O 0.660 -0.235 0.513", "N -0.187 0.303 1.528", "O -0.995 -1.636 -1.308", "O 0.422 1.449 -1.754", "O -2.537 1.176 0.146", "H 3.059 0.279 1.673", "H 2.899 -1.374 -0.300", "H 2.018 -2.026 2.034", "H 0.332 1.052 2.002", "H -0.343 -0.435 2.225", "H -0.385 -1.253 -0.644", "H -1.392 -0.821 -1.732", "H -0.492 1.138 -2.015", "H 0.611 0.910 -0.958", "H -1.738 0.883 0.651", "H -2.323 0.944 -0.800"], "saddle 1": ["Ge 2.468 -0.629 1.509", "H -2.932 -0.024 -0.364", "O 0.909 -0.166 0.636", "N 0.352 1.037 1.204", "O 0.646 0.164 -2.144", "O -1.274 -1.887 0.324", "O -1.928 0.979 -2.127", "H 2.093 -0.863 2.979", "H 2.888 -1.900 0.763", "H 3.436 0.548 1.326", "H -0.614 0.788 1.442", "H 0.279 1.687 0.414", "H 0.832 -0.016 -1.200", "H -0.299 0.485 -2.144", "H -0.444 -1.375 0.436", "H -1.931 -1.198 0.052", "H -2.009 1.927 -1.940", "H -2.471 0.444 -1.165"], "the products' complex": ["Ge -0.413 -0.381 -1.998", "H 0.572 -1.935 1.296", "O -0.120 0.713 -0.245", "N 1.240 0.897 0.115", "O 0.878 1.834 2.681", "O -1.629 0.561 1.898", "O -0.721 -1.327 -3.690", "H 0.415 -1.517 -1.350", "H -1.911 -0.227 -1.655", "H 0.364 0.722 -2.748", "H 1.683 1.460 -0.622", "H 1.705 -0.020 0.072", "H -0.036 1.493 2.734", "H 1.142 1.545 1.758", "H -1.629 -0.363 2.186", "H -1.060 0.573 1.064", "H 0.750 -1.894 2.035", "H -1.231 -2.136 -3.533"], "saddle 2": ["Ge -0.895 0.381 0.575", "H -1.136 2.535 0.236", "O -0.498 -1.480 0.805", "N 0.863 -1.671 0.376", "O -2.134 -3.129 -0.567", "O 0.940 2.929 -0.650", "O 2.470 0.662 -0.618", "H 0.155 0.932 1.539", "H -2.354 0.385 1.049", "H -0.651 0.459 -0.932", "H 0.824 -2.366 -0.378", "H 1.335 -2.138 1.157", "H -1.542 -2.507 -0.066", "H -2.217 -2.729 -1.446", "H -0.278 2.724 -0.126", "H 1.312 3.616 -0.077", "H 1.918 -0.077 -0.278", "H 1.890 1.475 -0.599"]}, "run_times": ["search by a learned potential (OrbMol-v2) plus a model of solvation, 2 runs (13 to 18 atoms): 217 to 2,209 s each on 16 vCPUs (AMD EPYC).", "convergence of saddles, with the descents to their ends, by B3LYP-D4 in C-PCM water, in PySCF, 6 runs (18 atoms): 382 to 836 s each on 4 vCPUs (AMD EPYC).", "relaxation of the lowest candidates by B3LYP-D4 in C-PCM water, in PySCF, 8 runs (2 to 18 atoms): 12 to 429 s each on 4 vCPUs (AMD EPYC).", "vibrations by B3LYP-D4 in C-PCM water, in PySCF, 6 runs (18 atoms): 140 to 204 s each on 16 vCPUs (AMD EPYC, Intel Xeon).", "search by a learned potential (OrbMol-v2) plus a model of solvation, 4 runs (2 to 8 atoms): 13 to 140 s each on 4 vCPUs (AMD EPYC).", "vibrations by B3LYP-D4 in C-PCM water, in PySCF, 5 runs (2 to 13 atoms): 4 to 181 s each on 4 vCPUs (AMD EPYC).", "def2-TZVPD single points in PySCF, in four functionals in SMD water, and in ωB97M-V also in C-PCM and a vacuum, 11 runs (2 to 18 atoms): 5 to 284 s each on 4 vCPUs (AMD EPYC)."]}